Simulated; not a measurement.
{"formula": "Ba2(TeO2)(TeO3)", "space_group": "Pm", "property": "spin–orbit splittings at the band edges", "method": {"name": "r²SCAN with spin–orbit coupling", "program": "dft", "known_error": "In our tests on 11 semiconductors with no atom heavier than tellurium, r²SCAN's split-off energies were typically 5% under the measured ones (in Carrier and Wei, arXiv:cond-mat/0403409), while its gaps are usually too narrow, and its spin splittings have had only one test against measurement (Sakano et al., arXiv:1205.3005)."}, "notes": ["The bands, and so the gap, were made self-consistent with spin–orbit coupling, with no atom moved.", "Coordinates of k are in the reciprocal axes of the conventional cell."], "caution": "Some of these results are doubtful; see the notes after them.", "structure": {"cell": {"a": 4.557, "b": 5.973, "c": 7.169, "beta": 107.08}, "sites": [["Ba", "1a", 0, 0, 0], ["Ba", "1b", 0.3273, 0.5, 0.6427], ["Te", "1a", 0.7165, 0, 0.4633], ["Te", "1b", 0.604, 0.5, 0.1764], ["O", "1a", 0.2917, 0, 0.4289], ["O", "2c", 0.4915, 0.2592, 0.9894], ["O", "2c", 0.8311, 0.2358, 0.642]], "relaxed_in": "r²SCAN", "starting_structure": "a calculated one from the Alexandria database"}, "values": {"r²SCAN_gap_without_the_coupling_eV": 0.81, "r²SCAN_gap_with_the_coupling_eV": 0.83, "valence_top_at": "Γ", "conduction_bottom_at": "near k = (0.5, 0.02, −0.5)", "valence_spin_splitting_meV": 0, "valence_spin_splitting_coefficient_α_eV_Å": 0.1, "conduction_spin_splitting_meV": 9, "conduction_spin_splitting_coefficient_α_eV_Å": 0.2}, "ground_state": {"method": "r²SCAN", "program": "dft", "energy_above_hull_meV_per_atom": 83, "magnetic_order": "none"}, "notes_on_the_results": {"notes": ["r²SCAN's gap with the coupling, 0.83 eV, is well under HSE06's with spin–orbit coupling, 1.52, which can make the spin splittings many times too large.", "Without the coupling, neither edge is a threefold level that lies clear of the other bands, so no split-off energy is given.", "Spins at the valence edge: the band's two branches lie within 1 meV of each other. Near Γ they part by 2αk, with a linear coefficient α of 0.10 eV Å roughly along [3 0 −1] and next to nothing across it. The spins keep mostly to one axis, along [0 1 0]. Their component along it makes up 94% of their squared length, with each direction of k weighted by its splitting squared. Rashba's pattern makes up 27% of the spins' squared length, with the same weights.", "Spins at the conduction edge: the band's two branches lie 8.9 meV apart. The edge lies 0.022 Å⁻¹ from the zone-boundary point k = (0.5, 0, −0.5), where time reversal makes them meet, and 1.9 meV lower than the band there. Near that point they part by 2αk, with a linear coefficient α of 0.20 eV Å along [0 1 0] and next to nothing across it. The spins keep mostly to one axis, roughly along [2 0 3]. Their component along it makes up 99% of their squared length, with each direction of k weighted by its splitting squared. Rashba's pattern makes up 52% of the spins' squared length, with the same weights.", "The remaining notes are on the crystal's structure and ground state.", "The crystal's relaxation began in space group P1 with 9 atoms in the primitive cell, and ended within 0.03 Å of the higher symmetry of space group Pm.", "At its size, the gap in r²SCAN is typically 20 to 40% too narrow, by our tests, and can be under half the real one."]}, "run_times": {"this_property": ["r²SCAN+SOC single point with band energies (9 atoms, 90 k-points, with a search for the band edges over many further k-points): 32 s on 16 vCPUs (AMD EPYC)."]}}